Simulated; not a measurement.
{"formula": "Nb3Mo13", "space_group": "Pm-3m", "property": "Bader charges", "method": {"name": "r²SCAN, with Bader's analysis of the density", "program": "our DFT code", "known_error": "In our tests on over 100 crystals, our DFT code's and VASP's mean charges of an element differed by 0.01 e in the median, and by about 0.3 e at most, in perchlorates, where our DFT code's match a calculation with all the electrons."}, "notes": ["Sites are numbered by element in the order of the structure's list, and are given only where an element's atoms differ by 0.05 e or more.", "A Bader charge is not an oxidation state: in a salt it's usually smaller, and in an alloy it also counts how the atoms share the space.", "Our own script averages the atoms' charges, and gives any maximum of the density on a bond between two like atoms of a non-metal or metalloid to those atoms.", "Electrons between the atoms, as in an electride, count as an atom's unless the density has a maximum there."], "structure": {"cell": {"a": 6.349}, "sites": [["Nb", "3c", 0, 0.5, 0.5], ["Mo", "1a", 0, 0, 0], ["Mo", "1b", 0.5, 0.5, 0.5], ["Mo", "3d", 0.5, 0, 0], ["Mo", "8g", 0.2487, 0.2487, 0.2487]], "relaxed_in": "r²SCAN", "starting_structure": "a calculated one from the Open Quantum Materials Database"}, "values": {"mean_charges_e": {"Nb": 0.67, "Mo": -0.15}, "charges_of_unlike_sites_e": {"Mo1": 0.0, "Mo2": -0.14, "Mo3": -0.05, "Mo4": -0.21}, "mean_basin_volumes_Å3": {"Nb": 14.3, "Mo": 16.4}}, "ground_state": {"method": "r²SCAN", "program": "our DFT code", "energy_above_hull_meV_per_atom": 0, "magnetic_order": "none"}, "run_times": {"this_property": ["Our DFT code, r²SCAN single point with Bader charges (16 atoms, 500 k-points): 68 s on 4 vCPUs (Intel Xeon)."]}}